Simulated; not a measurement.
{"formula": "LiAg2ScF6", "space_group": "P2_1/c", "property": "relaxed structure and formation energy", "method": {"name": "r²SCAN", "program": "dft", "known_error": "On oxides and halides in our tests, it missed measured formation enthalpies by 0.07 eV per atom and volumes by 1% on average. Its competing phases and elements may have used any of our builds. Put on one zero, their energies agreed within 0.13 meV per atom in nine of ten, but about one magnetic run in fifty ended in another state."}, "notes": ["A learned potential took the relaxation's first steps, and DFT finished it. No distortion of lower symmetry was looked for, except any that an order of spins or orbitals brings, so the crystal may be unstable against one.", "The hull is built from a list of measured and predicted phases of these elements, in the same method. Most of those were relaxed by a learned potential and then loosely by DFT, which in a few left the potential's cell as it was.", "In our tests the cohesive energies of 22 transition metals missed by 0.4 eV per atom on average, and a compound carries its elements' errors in proportion.", "A label such as F1 counts that element's sites, in the structure's order.", "The formation energy is relative to bcc Li, fcc Ag, hcp Sc (ferromagnetic in r²SCAN, unlike the real metal; the moments lower that metal by about 40 meV per Sc atom) and F₂ molecules.", "Our list of phases has no other structure of this formula, so none was compared.", "r²SCAN puts Cu's and Ag's filled d levels too high, so such a compound's gap is typically 1 to 2 eV too narrow, and can close."], "values": {"formation_energy_eV_per_atom": -2.806, "energy_above_hull_meV_per_atom": 5, "cohesive_energy_eV_per_atom": 4.47, "band_gap_eV": 2.94, "gap_is_direct": false, "least_direct_gap_eV": 2.97, "density_g_per_cm3": 5.12, "volume_Å3_per_atom": 12.39, "magnetic_order": "none", "dimensions_of_bonding": 3, "is_polar": false, "nearest_neighbours_Å": {"Sc–F": 2.02, "Li–F": 2.03, "Ag–F": 2.42}, "neighbours": {"Li": "6 F (4 at 2.03 and 2 at 2.04 Å) [LiF₆ octahedron]", "Ag": "8 F at 2.42 to 2.81 Å [2 more F at 3.12 to 3.19 Å]", "Sc": "6 F at 2.02 Å [ScF₆ octahedron]", "F1": "1 Sc at 2.02 Å, 1 Li at 2.03 Å and 3 Ag (1 at 2.45, 1 at 2.68 and 1 at 2.79 Å)", "F2": "1 Sc at 2.02 Å, 1 Li at 2.04 Å and 3 Ag (1 at 2.43, 1 at 2.68 and 1 at 2.81 Å)", "F3": "1 Sc at 2.02 Å, 1 Li at 2.03 Å and 2 Ag at 2.42 and 2.59 Å"}, "shortest_distances_of_other_pairs_Å": {"Li–Ag": 3.29, "Ag–Sc": 3.29, "Ag–Ag": 3.9, "Li–Sc": 3.95}, "lowest_mixture_of_other_formulas": [{"formula": "Ag2ScF5", "space_group": "Pnma", "share_of_atoms": 0.8, "formation_energy_eV_per_atom": -2.72, "structure_is_by_analogy": true}, {"formula": "LiF", "space_group": "Fm-3m", "share_of_atoms": 0.2, "formation_energy_eV_per_atom": -3.171, "structure_is_from": "the Materials Project"}], "energy_above_that_mixture_meV_per_atom": 5}, "structure": {"cell": {"a": 5.58, "b": 5.622, "c": 9.65, "beta": 125.07}, "sites": [["Li", "2a", 0, 0, 0], ["Ag", "4e", 0.2414, 0.0317, 0.7499], ["Sc", "2d", 0.5, 0, 0.5], ["F", "4e", 0.1757, 0.214, 0.4607], ["F", "4e", 0.2461, 0.7153, 0.4585], ["F", "4e", 0.3287, 0.0164, 0.2505]], "relaxed_in": "r²SCAN", "before_relaxation": {"source": "a calculated one from the Alexandria database", "space_group": "P2_1/c", "cell": {"a": 5.694, "b": 5.719, "c": 9.879, "beta": 125.06}, "sites": [["Li", "2a", 0, 0, 0], ["Ag", "4e", 0.2463, 0.0286, 0.7497], ["Sc", "2d", 0.5, 0, 0.5], ["F", "4e", 0.1713, 0.1951, 0.4691], ["F", "4e", 0.2733, 0.7024, 0.4666], ["F", "4e", 0.3151, 0.0193, 0.252]]}}, "notes_on_the_results": {"notes": ["Through its 6 F, Li shares faces with 2 Ag, edges with 4 Ag, and corners with 2 Ag and 6 Sc. Through its 8 F, Ag shares faces with 1 Li and 1 Sc, edges with 2 Li, 4 Ag and 2 Sc, and corners with 1 Li, 6 Ag and 1 Sc. Through its 6 F, Sc shares faces with 2 Ag, edges with 4 Ag, and corners with 6 Li and 2 Ag.", "No moments survive from a start with parallel spins.", "The band gap is indirect, from a point near k = (0.5, 0.17, 0) to Γ. The least direct gap lies at Γ. Here k is in the reciprocal axes of the conventional cell."]}, "run_times": {"relaxation_and_ground_state": ["The learned potential PET-MAD, first guess at the structure, which DFT may not use (20 atoms): 17 s on 4 vCPUs (Intel Xeon).", "r²SCAN single point (20 atoms, 36 k-points, spin-polarised): 30 s on 4 vCPUs (Intel Xeon).", "r²SCAN single point (20 atoms, 150 k-points): 9 s on 16 vCPUs (Intel Xeon).", "r²SCAN relaxation (20 atoms, 36 k-points, 4 steps): 5 s on 16 vCPUs (AMD EPYC).", "r²SCAN single point with band energies (20 atoms, 36 k-points, bands at 92 k-points): 12 s on 16 vCPUs (Intel Xeon).", "r²SCAN single point with band energies, 2 runs (20 atoms, 36 k-points): 12 s (bands at 17 k-points) and 15 s (bands at 28 k-points) on 4 vCPUs (Intel Xeon).", "Together these used 12 vCPU-minutes."]}}